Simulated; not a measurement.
{"what": "The passage of one O₂ molecule from the gas through monolayer 1H-MoS₂ with a vacancy of one Mo and three of its S neighbours (cut from the upper face).", "series": ["Gases through monolayer 1H-MoS₂ with a vacancy of one Mo and three of its S neighbours (cut from the upper face) (the gas changes)", "O₂ through openings in monolayer 1H-MoS₂ (the opening changes)"], "method": "Plane-wave PAW DFT in VASP 6.6.1, with Gaussian smearing of 0.01 eV, and a correction of the energy for the cell's dipole. Structures, and every value that names no other method, are from r²SCAN+rVV10 on Γ alone, at its own lattice constant. Structures, paths and vibrations are on quicker settings (450 eV, coarser grids and softer datasets), and the values under energies are single points at 500 eV. At each minimum and top the next lower total moment was tried too. So was the next higher, if the free guest and the empty sheet have that much, if moments were opposed, or if the gap for turning a spin was under 1.2 eV. Where a low-lying state had two or more unpaired electrons on separate atoms, one start with those opposed was tried as well. The values of HSE06+D3(BJ), rev-vdW-DF2, RPBE+D3(0) are single points at those structures, from r²SCAN+rVV10's lowest spin state and any of another total within 0.4 eV, and not their own minima or saddles. D3 is added by the library dftd3, with no three-body term. Each value under energies includes the change that r²SCAN+rVV10 gave on a shifted 2×2 k-mesh. The periodic cell is neutral, with one guest, and the sheet free-standing, with no substrate or field. Spin is collinear, with no spin–orbit coupling. Energies are static, with no zero-point or thermal terms, except where they say so.", "search": "The learned potential PET-MAD-S 1.6 proposed the structures. It relaxed the gas from 36 random places and turns within the sheet, each at a fixed height and within 2.0 Å of the defect's middle, and from ten above it. From 5 of the lowest of those in which the gas and the sheet stayed whole, it pulled the gas out to both sides, which gave no whole way through. For its well, r²SCAN+rVV10 also relaxed the gas from just over that middle, in two turns. Minima were relaxed in r²SCAN+rVV10 with every atom free and the cell fixed. No way was tried on which the gas comes out in pieces or changes atoms with the sheet, and reactions weren't searched for, so a lower route or minimum may exist.", "lab_check": "This kind missed four of its five marks against measurements, in r²SCAN+rVV10, one of them only for want of two rates. The barriers out of bilayer silica's cage for Ar, Kr and Xe are 1% under, 11% over and 22% over those that we infer from release temperatures on Ru (Zhong et al., Adv. Funct. Mater. 29, 1806583), so their rise from Ar to Xe is 57% too steep. Ten wells on graphene are 19% deeper in all than values scaled from graphite's, and neon's twice as deep. Three wells' heights are within 4%. Of twelve measured limits on rates through perfect sheets, ten are met, and for two we have no rate. We found no measured barrier for a known vacancy, boundary or hole, so those are unchecked.", "known_errors": "The search can miss a lower path or minimum. Eight random cases were searched again, harder and from another seed: seven gave the same within 2 meV, and one a top 16% higher. In cells 1.8 times as large, three cases on graphene and h-BN had tops and wells within 7%. The other functionals are at the main one's lattice constant, so part of their spread is strain. In graphene and h-BN, RPBE gains about 0.8 eV for each Å by which the sheet's bonds lengthen in all, which can be most of a low barrier, and rev-vdW-DF2 a third of that. On the chalcogenides that turns the relaxations' noise into up to 0.01 eV, or all of helium's well. ", "definitions": "Energies count from the free, relaxed gas and the empty sheet, unless they say otherwise. The path runs from above the sheet to below it. A height is that of the gas's centre of mass over the sheet's middle plane, as that lies about the opening. A well is a minimum in which the gas is whole, and none of its atoms lies within 1.2 times their covalent radii's sum of one of the sheet's. A minimum that fails that test counts as bonded, but for a noble gas's. The energy that is simply called the well's is that of the lowest before the path's first hump, or where the faces are alike, of any deeper one after its last, whose mirror image would come first. One within the opening is any between the first and last humps, and can lie outside the sheet. The contacts are the shortest, and the tightest for the atoms' covalent radii, and needn't be whole shells. An element's widening is the mean move, away from the gas and within the sheet's plane, of its atom that is nearest to the gas and any up to 0.3 Å further. A tilt is the angle of the molecule's axis from the upward normal.", "empty_sheet": {"cell": "Mo26S51", "lattice_constant_A": 3.176, "faces_are_alike": false, "widest_straight_channel_radius_to_the_nuclei_A": 1.73, "cell_moment_muB": 0, "gap_between_the_cells_levels_at_Γ_eV": {"r²SCAN+rVV10": 0.98, "HSE06+D3(BJ)": 1.43}, "about": "It was relaxed from the lowest form that an earlier search, in our DFT code, had found from starts near the plain cut. One whose atoms have hopped to other sites could be lower.", "largest_move_as_the_opening_relaxed_A": 2.44, "rebuilt": "The form that is used here has moved one S from a height of -1.6 to 0.8 Å."}, "free_gas": {"bonds_A": ["O–O 1.223"], "moment_muB": {"r²SCAN+rVV10": 2.0, "HSE06+D3(BJ)": 2.0, "rev-vdW-DF2": 2.0, "RPBE+D3(0)": 2.0}}, "outcome": "There is no barrier to give, as the learned potential found no way on which the gas came through whole and left the sheet's atoms in their places. DFT didn't test that. The search met a minimum in which the gas has broken, 4.07 eV under the free gas in r²SCAN+rVV10, which includes any change in the sheet's own form. The barrier to that wasn't calculated.", "energies": {"well_over_the_free_gas_eV": {"r²SCAN+rVV10": -0.173, "HSE06+D3(BJ)": -0.161, "rev-vdW-DF2": -0.153, "RPBE+D3(0)": -0.129}, "bonded_minimum_over_the_free_gas_eV": {"r²SCAN+rVV10": -4.07, "HSE06+D3(BJ)": -3.76, "rev-vdW-DF2": -4.13, "RPBE+D3(0)": -3.43}}, "agreement": {"well_over_the_free_gas": "The 4 functionals span 0.044 eV (25% of r²SCAN+rVV10's value), and agree on the sign."}, "well": {"height_A": 3.23, "from_the_axis_A": 1.41, "tilt_degrees": 66, "own_bonds_A": ["O–O 1.225"], "closest_contacts_A": ["O to Mo 3.63", "O to Mo 3.74", "O to S 3.42", "O to S 3.43", "O to S 3.45", "O to S 3.48"], "bader_charge_e": -0.04, "largest_move_of_a_sheet_atom_A": 0.02, "cell_moment_muB": {"r²SCAN+rVV10": 2.0, "HSE06+D3(BJ)": 2.0, "rev-vdW-DF2": 2.0, "RPBE+D3(0)": 2.0}, "gap_between_the_cells_levels_at_Γ_eV": {"r²SCAN+rVV10": 0.94, "HSE06+D3(BJ)": 1.41}}, "bonded_minimum": {"height_A": 0.06, "from_the_axis_A": 0.95, "tilt_degrees": 61, "own_bonds_A": ["O–O 3.747"], "closest_contacts_A": ["O to Mo 1.96", "O to Mo 1.98", "O to Mo 2.14", "O to Mo 2.15", "O to S 1.68"], "bader_charge_e": -1.96, "largest_move_of_a_sheet_atom_A": 0.71, "cell_moment_muB": 0, "largest_opposed_moments_in_the_atoms'_spheres_muB": {"r²SCAN+rVV10": [0.52, -0.45], "HSE06+D3(BJ)": [0.68, -0.6], "RPBE+D3(0)": [0.24, -0.2]}, "gap_between_the_cells_levels_at_Γ_eV": {"r²SCAN+rVV10": 0.48, "HSE06+D3(BJ)": 0.99}}, "structures": {"about": "Cartesian positions in Å, from r²SCAN+rVV10, of the guest and then of 24 of the sheet's atoms about its way.", "cell": [[14.29, 8.25, 0.0], [-14.29, 8.25, 0.0], [0.0, 0.0, 17.0]], "empty": ["Mo 3.17 0.05 -0.02", "S 4.70 -0.86 1.54", "S -3.02 1.74 1.44", "S -3.20 1.85 -1.70", "S 1.17 -0.68 0.84", "Mo -1.60 2.76 -0.20", "S 0.07 1.60 -1.21", "S -1.56 4.50 1.46", "S -1.61 4.60 -1.67", "Mo 1.65 2.79 -0.08", "S 3.13 1.86 1.54", "S 3.20 1.81 -1.62", "Mo 0.01 5.46 -0.07", "S 1.57 4.57 1.51", "S 1.64 4.57 -1.63", "Mo -1.59 -2.82 -0.08", "S -0.04 -3.64 1.54", "S 0.04 -3.68 -1.62", "Mo 1.54 -2.77 -0.02", "S -3.17 -3.64 1.51", "S -4.68 -0.89 1.46", "S -4.79 -0.90 -1.67", "Mo -3.19 0.00 -0.20", "S -1.35 -0.86 -1.21"], "well": ["O -0.33 0.88 3.56", "O 0.04 1.93 3.06", "Mo 3.17 0.05 -0.02", "S 4.71 -0.86 1.54", "S -3.03 1.74 1.44", "S -3.21 1.85 -1.70", "S 1.17 -0.68 0.83", "Mo -1.60 2.76 -0.19", "S 0.07 1.59 -1.20", "S -1.57 4.50 1.46", "S -1.62 4.60 -1.67", "Mo 1.65 2.79 -0.08", "S 3.14 1.86 1.54", "S 3.20 1.81 -1.62", "Mo 0.01 5.46 -0.07", "S 1.57 4.57 1.52", "S 1.64 4.57 -1.62", "Mo -1.59 -2.82 -0.08", "S -0.04 -3.64 1.54", "S 0.03 -3.68 -1.62", "Mo 1.54 -2.77 -0.02", "S -3.17 -3.64 1.51", "S -4.68 -0.89 1.46", "S -4.79 -0.90 -1.67", "Mo -3.20 0.00 -0.19", "S -1.36 -0.86 -1.21"], "bonded_minimum": ["O 1.47 -0.83 -0.88", "O -1.79 -1.04 0.96", "Mo 3.23 0.07 -0.03", "S 4.74 -0.87 1.56", "S -3.00 1.74 1.46", "S -3.15 1.79 -1.63", "S 1.11 -0.61 0.75", "Mo -1.56 2.80 -0.13", "S 0.03 1.57 -1.17", "S -1.54 4.54 1.51", "S -1.61 4.60 -1.64", "Mo 1.64 2.78 -0.09", "S 3.14 1.86 1.55", "S 3.20 1.83 -1.62", "Mo 0.02 5.48 -0.05", "S 1.58 4.56 1.51", "S 1.63 4.58 -1.62", "Mo -1.66 -2.69 -0.13", "S -0.06 -3.58 1.51", "S 0.01 -3.63 -1.60", "Mo 1.60 -2.79 0.00", "S -3.18 -3.65 1.49", "S -4.73 -0.93 1.48", "S -4.81 -0.92 -1.64", "Mo -3.13 -0.12 -0.14", "S -1.69 -1.03 -1.81"]}, "run_times": ["r²SCAN+rVV10 relaxations of the perfect sheet's unit in VASP, at eight lattice constants (3 atoms): 1,317 s on 8 vCPUs (AMD EPYC).", "r²SCAN+rVV10 relaxation in VASP, with any trials of other spin states, 6 runs (77 to 79 atoms): 668 to 22,599 s each on 32 vCPUs (AMD EPYC, Intel Xeon).", "r²SCAN+rVV10 relaxation in VASP, with any trials of other spin states (2 atoms): 500 s on 8 vCPUs (AMD EPYC).", "a search for resting places and paths, by the learned potential PET-MAD-S 1.6 (79 atoms): 2,572 s on 8 vCPUs (AMD EPYC).", "single points in VASP, with any trials of other spin states, by r²SCAN+rVV10, rev-vdW-DF2, RPBE+D3(0), 3 runs (77 to 79 atoms): 5,140 to 15,157 s each on 16 vCPUs (AMD EPYC, Intel Xeon).", "single points in VASP, with any trials of other spin states, by r²SCAN+rVV10, HSE06+D3(BJ), 3 runs (77 to 79 atoms): 2,156 to 16,993 s each on 32 vCPUs (AMD EPYC).", "the guest's vibrations by finite differences, in r²SCAN+rVV10, in VASP (2 atoms): 1,235 s on 8 vCPUs (AMD EPYC).", "single points in VASP, with any trials of other spin states, by r²SCAN+rVV10, rev-vdW-DF2, RPBE+D3(0) (2 atoms): 970 s on 8 vCPUs (Intel Xeon).", "single points in VASP, with any trials of other spin states, by r²SCAN+rVV10, HSE06+D3(BJ) (2 atoms): 461 s on 8 vCPUs (AMD EPYC).", "single points in VASP, with any trials of other spin states, by r²SCAN+rVV10 (2 atoms): 155 s on 8 vCPUs (AMD EPYC)."]}